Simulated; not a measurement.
{"formula": "CdSnAs2", "space_group": "I-42d", "property": "phonon spectrum", "method": {"name": "harmonic phonons by finite displacements in r²SCAN+rVV10", "program": "The DFT code for the forces and phonopy 4.13 for the interpolation, with our own scripts for the force constants and sums", "known_error": "In our tests on crystals that r²SCAN makes metals without moments, the entropy at 298 K was typically 2% from the measured one and at worst 13% too low (13 crystals), the highest optical frequency at Γ, without any longitudinal shift, typically 4% and at worst 14% (14), and the zone's boundary wasn't tested."}, "notes": ["The force constants are from frozen waves at 4 distinct wavevectors, on a superlattice that is at least 12 Å across.", "The electrons are smeared by 0.15 eV, which weakens any anomaly that comes from the Fermi surface.", "The sums over the modes are given whether or not the crystal survives to each temperature, and leave out anharmonicity, thermal expansion and the electrons' part.", "The k-points can move a metal's low modes far: in our tests a denser mesh raised one by half in one metal, and made a large imaginary one real in another.", "An instability that the Fermi surface causes between the calculated wavevectors could be missed, as could a weak one to a uniform strain.", "The Debye temperature is that of a Debye spectrum with the same mean frequency, and can lie far from the usual one, which rests on the sound waves.", "The dispersion's lines are in the reciprocal axes of the conventional cell, and run from Γ up to the wave that doubles the primitive cell. A point with * is interpolated, which is least sure for the lowest branches, and can make a real mode imaginary.", "Wavevectors q are in the reciprocal axes of the conventional cell.", "The values leave out spin–orbit coupling."], "caution": "Some of these results are doubtful; see the notes after them.", "values": {"has_imaginary_modes": false, "highest_frequency_cm-1": 233, "optical_frequencies_at_gamma_cm-1": [42, 42, 60, 64, 75, 75, 137, 137, 162, 178, 182, 194, 194, 196, 196, 218, 218, 223, 226, 226, 231], "frequencies_at_zone_boundary_cm-1": {"q = (1/2, 1/2, 0)": [37, 37, 40, 40, 47, 47, 69, 69, 119, 119, 143, 143, 184, 184, 193, 193, 202, 202, 222, 222, 223, 223, 229, 229], "q = (0, 0, 1)": [38, 38, 46, 46, 49, 49, 52, 52, 100, 100, 151, 151, 192, 192, 195, 195, 199, 199, 223, 223, 226, 226, 229, 229], "q = (1/2, 0, 1/2)": [42, 44, 49, 54, 57, 62, 72, 75, 103, 104, 134, 134, 176, 185, 192, 198, 199, 201, 219, 220, 228, 229, 232, 233]}, "dispersion_cm-1": {"(ζ, 0, 0)": {"ζ = 0": [0, 0, 0, 42, 42, 60, 64, 75, 75, 137, 137, 162, 178, 182, 194, 194, 196, 196, 218, 218, 223, 226, 226, 231], "ζ = 1/4*": [28, 33, 44, 47, 50, 56, 65, 73, 76, 132, 133, 153, 177, 185, 192, 195, 195, 198, 219, 219, 224, 227, 228, 232], "ζ = 1/2*": [42, 47, 48, 50, 56, 68, 69, 72, 97, 117, 122, 141, 173, 187, 191, 197, 199, 201, 219, 220, 228, 230, 231, 232], "ζ = 3/4*": [42, 45, 49, 49, 56, 56, 58, 61, 103, 106, 134, 147, 180, 190, 195, 199, 199, 203, 220, 224, 227, 228, 229, 230], "ζ = 1": [38, 38, 46, 46, 49, 49, 52, 52, 100, 100, 151, 151, 192, 192, 195, 195, 199, 199, 223, 223, 226, 226, 229, 229]}, "(ζ, ζ, 0)": {"ζ = 0": [0, 0, 0, 42, 42, 60, 64, 75, 75, 137, 137, 162, 178, 182, 194, 194, 196, 196, 218, 218, 223, 226, 226, 231], "ζ = 1/8*": [21, 21, 37, 42, 46, 57, 64, 74, 75, 134, 136, 158, 178, 183, 193, 193, 196, 197, 218, 220, 223, 226, 228, 232], "ζ = 1/4*": [36, 39, 43, 44, 52, 65, 68, 71, 73, 132, 135, 150, 176, 187, 194, 195, 197, 197, 219, 222, 223, 226, 230, 232], "ζ = 3/8*": [39, 39, 43, 44, 50, 53, 63, 72, 97, 131, 139, 144, 177, 189, 193, 195, 198, 201, 220, 221, 223, 227, 228, 230], "ζ = 1/2": [37, 37, 40, 40, 47, 47, 69, 69, 119, 119, 143, 143, 184, 184, 193, 193, 202, 202, 222, 222, 223, 223, 229, 229]}, "(0, 0, ζ)": {"ζ = 0": [0, 0, 0, 42, 42, 60, 64, 75, 75, 137, 137, 162, 178, 182, 194, 194, 196, 196, 218, 218, 223, 226, 226, 231], "ζ = 1/4*": [11, 11, 26, 43, 43, 58, 62, 72, 72, 140, 140, 155, 180, 183, 194, 194, 197, 200, 219, 219, 223, 226, 226, 231], "ζ = 1/2*": [23, 23, 44, 44, 49, 56, 57, 64, 64, 140, 146, 146, 184, 187, 193, 193, 199, 204, 220, 220, 224, 226, 226, 230], "ζ = 3/4*": [34, 34, 44, 44, 51, 51, 57, 57, 77, 122, 150, 150, 190, 192, 192, 192, 199, 204, 222, 222, 226, 226, 226, 230], "ζ = 1": [38, 38, 46, 46, 49, 49, 52, 52, 100, 100, 151, 151, 192, 192, 195, 195, 199, 199, 223, 223, 226, 226, 229, 229]}}, "density_of_states": {"bin_width_cm-1": 20, "percent_of_modes": [0, 5, 19, 11, 1, 3, 9, 3, 3, 18, 7, 22]}, "mean_frequency_cm-1": 142, "mean_frequency_by_element_cm-1": {"Cd": 99, "Sn": 134, "As": 168}, "debye_temperature_of_the_mean_frequency_K": 273, "widest_gap_cm-1": 12, "branch_groups": [{"branches": 12, "range_cm-1": [0, 162], "kinetic_energy_percent": {"Cd": 40, "Sn": 32, "As": 28}}, {"branches": 6, "range_cm-1": [173, 206], "kinetic_energy_percent": {"As": 79, "Cd": 19}}, {"branches": 6, "range_cm-1": [218, 233], "kinetic_energy_percent": {"As": 65, "Sn": 34}}], "zero_point_energy_meV_per_atom": 26.5, "vibrational_free_energy_meV_per_atom": {"50 K": 25, "100 K": 19, "200 K": -5, "298 K": -41, "600 K": -194, "1000 K": -457}, "vibrational_entropy_J_per_K_mol_atoms": {"50 K": 6.9, "100 K": 16.2, "200 K": 30.2, "298 K": 39.5, "600 K": 56.5, "1000 K": 69.1}, "isochoric_heat_capacity_J_per_K_mol_atoms": {"50 K": 9.7, "100 K": 17.3, "200 K": 22.5, "298 K": 23.8, "600 K": 24.6, "1000 K": 24.8}, "isochoric_specific_heat_at_298_K_J_per_g_K": 0.249, "mean_on_site_force_constant_N_per_m": {"Cd": 89, "Sn": 163, "As": 145}, "rms_displacement_along_one_axis_at_298_K_Å": {"Cd": 0.136, "Sn": 0.106, "As": 0.11}, "rms_displacement_along_one_axis_at_0_K_Å": {"Cd": 0.047, "Sn": 0.04, "As": 0.044}, "rms_displacement_by_axis_at_298_K_Å": {"Cd": {"c": 0.137, "perpendicular to c": 0.135}, "Sn": {"c": 0.103, "perpendicular to c": 0.108}, "As": {"c": 0.112, "perpendicular to c": 0.109}}}, "measured": ["Measured: Debye temperature 234.4 K (T to 0 K).", "Measured: Debye temperature 234 K (from lattice thermal conductivity and specific heat near 4 K).", "Measured: Debye temperature 234 K (from data near 4 K, thermal conductivity).", "Measured: heat capacity 97.6 J/(mol K), or 24.4 J/(K·mol of atoms).", "Measured: heat capacity 97.6 J/(mol K).", "Measured: standard entropy 173.3 J/(mol K)."], "structure": {"cell": {"a": 6.115, "c": 11.967}, "sites": [["Cd", "4a", 0, 0, 0], ["Sn", "4b", 0, 0, 0.5], ["As", "8d", 0.2541, 0.25, 0.125]], "relaxed_in": "r²SCAN+rVV10", "starting_structure": "a calculated one from the Materials Project"}, "ground_state": {"method": "r²SCAN+rVV10", "program": "dft", "energy_above_hull_meV_per_atom": 0, "magnetic_order": "none"}, "notes_on_the_results": {"notes": ["The zone's boundary is listed only where a wave doubles the cell. The softest mode there has 53% of its kinetic energy on Cd, 33% on As and 13% on Sn. Cd moves furthest.", "It's calculated as a metal, without LO–TO splitting, so if the real crystal has a gap, the top of each band of modes may be too low.", "The remaining notes are on the crystal's structure and ground state.", "The ground state's bands, in r²SCAN+rVV10, touch or overlap only slightly, and that functional can close a real gap."]}, "run_times": {"this_property": ["r²SCAN+rVV10 single point (8 atoms, 8×8×8 k-mesh): 69 s on 4 vCPUs (AMD EPYC).", "r²SCAN+rVV10 single point, 31 runs: from 42 s (8 atoms, 8×8×8 k-mesh) to 4.1 min (16 atoms, 256 k-points) on 16 vCPUs, summing to 55 min.", "phonopy, phonon spectrum and thermal properties from given force constants (8 atoms): 1 s on 4 vCPUs (AMD EPYC).", "phonopy, phonon density of states from given force constants (8 atoms): 1 s on 4 vCPUs (AMD EPYC).", "phonopy, phonon dispersion from given force constants (8 atoms): 1 s on 4 vCPUs (AMD EPYC).", "Together these used 15 vCPU-hours."]}}